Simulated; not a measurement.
{"formula": "K3Bi5(PO4)6", "space_group": "C2/c", "property": "relaxed structure and formation energy", "method": {"name": "r²SCAN", "program": "dft", "known_error": "On oxides and halides in our tests, it missed measured formation enthalpies by 0.07 eV per atom and volumes by 1% on average. Its competing phases and elements may have used any of our builds. Put on one zero, their energies agreed within 0.13 meV per atom in nine of ten, but about one magnetic run in fifty ended in another state."}, "notes": ["A learned potential took the relaxation's first steps, and DFT finished it. No distortion of lower symmetry was looked for, except any that an order of spins or orbitals brings, so the crystal may be unstable against one.", "The values with spin–orbit coupling rest on a further run, with no atom moved. All the others leave it out. In our tests on four compounds of Pb, formation energies lay 0.12 eV per atom below measured enthalpies on average without the coupling, and 0.03 below with it.", "The hull is built from a list of measured and predicted phases of these elements, in the same method. Most of those were relaxed by a learned potential and then loosely by DFT, which in a few left the potential's cell as it was.", "Without spin–orbit coupling, which lowers free atoms of Tl, Pb, Bi and Po, the cohesive energy is too high.", "A label such as K1 counts that element's sites, in the structure's order.", "The formation energy is relative to bcc K, rhombohedral Bi, black P (measured enthalpies usually start from red P or else from white P, which lies higher) and O₂ molecules.", "Our list of phases has no other structure of this formula, so none was compared.", "With spin–orbit coupling a gap in r²SCAN is usually too narrow, so it needn't be nearer the real one than the gap without."], "caution": "Some of these results are doubtful; see the notes after them.", "structure": {"cell": {"a": 17.656, "b": 6.976, "c": 18.73, "beta": 113.51}, "sites": [["K", "4e", 0, 0.1914, 0.25], ["K", "8f", 0.0772, 0.0964, 0.0708], ["Bi", "4e", 0, 0.6492, 0.25], ["Bi", "8f", 0.1367, 0.4016, 0.4723], ["Bi", "8f", 0.2249, 0.1066, 0.7961], ["P", "8f", 0.0712, 0.4186, 0.6172], ["P", "8f", 0.1289, 0.0849, 0.9083], ["P", "8f", 0.2166, 0.3984, 0.3496], ["O", "8f", 0.0015, 0.4492, 0.1179], ["O", "8f", 0.0533, 0.3107, 0.541], ["O", "8f", 0.0799, 0.1206, 0.8176], ["O", "8f", 0.0889, 0.2746, 0.685], ["O", "8f", 0.0927, 0.1046, 0.4231], ["O", "8f", 0.1168, 0.2443, 0.9571], ["O", "8f", 0.1285, 0.4542, 0.3402], ["O", "8f", 0.1463, 0.4483, 0.1296], ["O", "8f", 0.2112, 0.2369, 0.2909], ["O", "8f", 0.219, 0.0681, 0.9152], ["O", "8f", 0.2368, 0.1582, 0.5654], ["O", "8f", 0.2401, 0.0667, 0.1735]], "relaxed_in": "r²SCAN", "before_relaxation": {"source": "a calculated one from the Materials Project", "space_group": "C2/c", "cell": {"a": 17.84, "b": 7.056, "c": 18.898, "beta": 113.27}, "sites": [["K", "4e", 0, 0.1869, 0.25], ["K", "8f", 0.0778, 0.0993, 0.0699], ["Bi", "4e", 0, 0.6473, 0.25], ["Bi", "8f", 0.1372, 0.4008, 0.4715], ["Bi", "8f", 0.2246, 0.1086, 0.7956], ["P", "8f", 0.0725, 0.4187, 0.6182], ["P", "8f", 0.1299, 0.0868, 0.9088], ["P", "8f", 0.2155, 0.3972, 0.3488], ["O", "8f", 0.0016, 0.4525, 0.1187], ["O", "8f", 0.0557, 0.3091, 0.543], ["O", "8f", 0.0816, 0.1215, 0.8179], ["O", "8f", 0.0908, 0.2767, 0.6869], ["O", "8f", 0.0928, 0.0999, 0.4246], ["O", "8f", 0.1188, 0.2478, 0.9572], ["O", "8f", 0.1267, 0.4494, 0.3381], ["O", "8f", 0.1459, 0.4448, 0.1298], ["O", "8f", 0.2128, 0.2368, 0.2909], ["O", "8f", 0.2197, 0.0666, 0.9154], ["O", "8f", 0.24, 0.1582, 0.5657], ["O", "8f", 0.2408, 0.0662, 0.1732]]}}, "values": {"formation_energy_eV_per_atom": -2.179, "energy_above_hull_meV_per_atom": 0, "cohesive_energy_eV_per_atom": 4.88, "band_gap_eV": 4.74, "gap_is_direct": false, "least_direct_gap_eV": 4.77, "density_g_per_cm3": 5.44, "volume_Å3_per_atom": 13.92, "magnetic_order": "none", "formation_energy_with_spin_orbit_eV_per_atom": -2.106, "band_gap_with_spin_orbit_eV": 3.87, "least_direct_gap_with_spin_orbit_eV": 3.88, "dimensions_of_bonding": 3, "is_polar": false, "nearest_neighbours_Å": {"P–O": 1.51, "Bi–O": 2.18, "K–O": 2.63}, "neighbours": {"K1": "10 O (8 at 2.63 to 3.07 and 2 at 3.51 Å) and 1 Bi at 3.19 Å [2 more O at 4.01 Å]", "K2": "10 O at 2.70 to 3.37 Å and 1 K at 3.24 Å [2 more O at 3.97 to 4.03 Å]", "Bi1, Bi2 and Bi3": "8 O at 2.18 to 2.85 Å [more O from 3.07 Å]", "P1, P2 and P3": "4 O at 1.51 to 1.59 Å", "O1": "1 P at 1.54 Å, 2 Bi at 2.37 and 2.85 Å and 2 K at 3.07 and 3.09 Å", "O2": "1 P at 1.53 Å, 1 Bi at 2.40 Å (P–O–Bi 115°) and 2 K at 2.84 and 2.89 Å", "O3 and O12": "1 P at 1.55 to 1.59 Å, 2 Bi (1 at 2.18 to 2.37 and 1 at 2.70 to 2.75 Å) and 1 K at 2.63 to 2.76 Å", "O4": "1 P at 1.55 Å, 2 Bi at 2.40 and 2.74 Å and 1 K at 3.31 Å", "O5": "1 P at 1.54 Å, 1 Bi at 2.28 Å (P–O–Bi 139°) and 3 K (2 at 3.05 and 1 at 3.21 Å)", "O6": "1 P at 1.51 Å, 1 Bi at 2.50 Å and 1 K at 2.70 Å", "O7": "1 P at 1.54 Å, 2 Bi at 2.45 and 2.61 Å and 1 K at 2.88 Å", "O8": "1 P at 1.56 Å, 1 Bi at 2.18 Å (P–O–Bi 144°) and 1 K at 2.77 Å", "O9 and O11": "1 P at 1.52 to 1.55 Å, 2 Bi at 2.41 to 2.63 Å and 1 K at 3.37 to 3.51 Å", "O10": "1 P at 1.55 Å and 2 Bi at 2.29 and 2.83 Å"}, "shortest_distances_of_other_pairs_Å": {"Bi–P": 3.14, "K–P": 3.51}, "lowest_mixture_of_other_formulas": [{"formula": "K3Bi2(PO4)3", "space_group": "C2/c", "share_of_atoms": 0.526, "formation_energy_eV_per_atom": -2.26, "structure_is_from": "the Materials Project"}, {"formula": "BiPO4", "space_group": "P2_1/c", "share_of_atoms": 0.474, "formation_energy_eV_per_atom": -2.089, "structure_is_from": "the Materials Project"}], "energy_above_that_mixture_meV_per_atom": 0}, "notes_on_the_results": {"notes": ["Through its 8 O, Bi1 shares edges with 4 Bi and 2 P, and corners with 4 P. Through its 8 O, Bi2 shares edges with 2 Bi and 1 P, and corners with 1 Bi and 6 P. Through its 8 O, Bi3 shares edges with 3 Bi and 2 P, and corners with 1 Bi and 4 P. Through their 4 O, P1 and P2 each share an edge with 1 Bi, and corners with 4 Bi. Through its 4 O, P3 shares edges with 2 Bi, and corners with 4 Bi. That count leaves out K.", "The relaxed crystal is itself among the listed phases, one from the Materials Project, and the Materials Project or the COD lists a sample in its space group.", "No moments survive from a start with parallel spins.", "The band gap is indirect, from the zone-boundary point k = (0.5, 0.5, 0) to a point near k = (0, 0.42, 0). At their nearest, the two edges' k-points lie 0.21 Å⁻¹ apart. The least direct gap lies at a point near k = (0.14, 0.44, −0.02). Here k is in the reciprocal axes of the conventional cell.", "Its band edges weren't searched for again with spin–orbit coupling, so its gap with that may be too wide.", "Without spin–orbit coupling, a wide gap in r²SCAN of an oxide of Bi is typically within about 10% of the measured edge of absorption."]}, "run_times": {"relaxation_and_ground_state": ["The learned potential PET-MAD, first guess at the structure, which DFT may not use (76 atoms): 32 s on 4 vCPUs (AMD EPYC).", "r²SCAN single point, 3 runs (76 atoms): from 12 s (9 k-points) to 35 s (48 k-points) on 16 vCPUs (AMD EPYC), summing to 76 s.", "r²SCAN relaxation (76 atoms, 15 k-points, 6 steps): 34 s on 16 vCPUs (AMD EPYC).", "r²SCAN single point with band energies, 3 runs (76 atoms, 15 k-points): from 27 s (bands at 25 k-points) to 67 s (bands at 45 k-points) on 16 vCPUs (AMD EPYC), summing to 2.3 min.", "r²SCAN+SOC single point with band energies (76 atoms, 9 k-points, bands at 12 k-points): 96 s on 16 vCPUs (AMD EPYC).", "Together these used 94 vCPU-minutes."]}}